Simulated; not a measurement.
{"formula": "Cr2AlC", "space_group": "P6_3/mmc", "property": "the elastic constants, and the bulk, shear and Young's moduli", "method": {"name": "small strains, starting from the crystal as relaxed in vdW-DF2", "program": "VASP 6.6.1", "run_in": "vdW-DF2", "as_run": ["VASP strained the relaxed crystal, in vdW-DF2."], "in_general": "The cell is strained slightly along each independent direction, its atoms are relaxed, and the elastic constants are read from the stresses, in the ground state's own method and magnetic order. The moduli are Hill's means for a dense polycrystal at 0 K. They say how a perfect crystal gives at first, and nothing of when it yields or breaks. Our DFT code, VASP or ABINIT gives the forces and stresses, and our own scripts fit the constants to them. Outside our DFT code they also relax the atoms, and they correct VASP's stress for its cutoff."}, "notes": ["VASP strained the relaxed crystal, in vdW-DF2."], "structure": {"cell": {"a": 2.902, "c": 12.853}, "sites": [["Cr", "4f", "1/3", "2/3", 0.5857], ["Al", "2c", "1/3", "2/3", 0.25], ["C", "2a", 0, 0, 0]], "relaxed_in": "vdW-DF2", "starting_structure": "a calculated one from the Materials Project"}, "values": {"bulk_modulus_in_GPa": 151, "shear_modulus_in_GPa": 113, "Young's_modulus_in_GPa": 271}, "notes_on_the_results": {"notes": ["Elastic constants in GPa (atoms relaxed under strains of about 2%, x along a and y in the plane of a and b, averaged over magnetic domains): C₁₁ = 293, C₁₂ = 60.0, C₁₃ = 86.8, C₃₃ = 308, C₄₄ = 114.", "A polycrystal, by Hill's mean: bulk modulus 151 GPa, shear modulus 113 GPa, Young's modulus 271 GPa, Poisson's ratio 0.20."]}, "run_times": {"this_calculation": ["The learned potential PET-OMat, finite-difference Hessian to precondition DFT's relaxation, 7 runs (16 atoms): 13 s each on 4 vCPUs (Intel Xeon), summing to 91 s.", "VASP, vdW-DF2 relaxation in a fixed cell for the elastic constants, 7 runs (16 atoms, 1,200 k-points, spin-polarised): from 29 min (2 steps) to 2.3 h (3 steps) on 32 vCPUs, summing to 10 h.", "Together these used 328 vCPU-hours."]}}